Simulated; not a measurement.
{"formula": "Cr5Ir6Ga", "space_group": "Immm", "property": "plasma frequency and Fermi velocity", "method": {"name": "r²SCAN", "program": "The DFT code and BoltzTraP2 26.3.1", "known_error": "In our tests on 28 metals, its plasma frequencies missed the measured ones by 13% in the median and were mostly too high, most of all in the magnets Fe and FeSn, at 1.7 and 2.6 times the measured."}, "notes": ["BoltzTraP2 interpolated the bands from 5416 irreducible k-points. The sums over the Fermi surface are at 300 K, without spin–orbit coupling. The plasma frequency is Drude's, unscreened. All electrons are taken to have one mean free path λ, which isn't calculated. Correlations that make electrons heavier are left out.", "These are the figures of the magnetic order that is given, and can change much with that order.", "The remaining notes are on the crystal's structure and ground state.", "r²SCAN can give a metal moments that are too large, or that the real one lacks, and can choose the wrong order.", "r²SCAN's large moments on Cr made several metals' volumes over 5% too large in our tests."], "values": {"plasma_frequency_eV": 3.1, "rms_fermi_velocity_1e5_m_per_s": 2.39, "resistivity_times_mean_free_path_1e-16_ohm_m2": 13.4, "lowest_plasma_frequency_eV": 2.35, "highest_plasma_frequency_eV": 3.55, "resistivity_times_mean_free_path_along_best_axis_1e-16_ohm_m2": 10.4, "resistivity_times_mean_free_path_along_worst_axis_1e-16_ohm_m2": 24.6}, "structure": {"cell": {"a": 3.915, "b": 7.127, "c": 11.767}, "sites": [["Cr", "2a", 0, 0, 0], ["Cr", "4i", 0, 0, 0.3199], ["Cr", "4j", 0.5, 0, 0.1579], ["Ir", "4h", 0, 0.2361, 0.5], ["Ir", "8l", 0, 0.257, 0.1673], ["Ga", "2d", 0.5, 0, 0.5]], "relaxed_in": "r²SCAN", "starting_structure": "a calculated one from the Alexandria database"}, "ground_state": {"method": "r²SCAN", "program": "dft", "energy_above_hull_meV_per_atom": 0, "magnetic_order": "antiferromagnetic"}, "notes_on_the_results": {"notes": ["The plasma frequency is 3.55 eV along a, 3.27 along b and 2.35 along c, with a root mean square of 3.10. On their own k-mesh, these sums have 0.88 states per eV and atom at the Fermi level.", "The resistivity times λ is 10.4 × 10⁻¹⁶ Ω m² along a, 11.6 along b and 24.6 along c, with a harmonic mean of 13.4."]}, "run_times": {"this_property": ["r²SCAN single point with band energies, 44 runs (24 atoms, 270 k-points, spin-polarised): from 41 s (bands at 50 k-points) to 3.8 min (bands at 271 k-points) on 16 vCPUs (AMD EPYC), summing to 75 min.", "BoltzTraP2, band interpolation and Boltzmann transport, 5 runs (24 atoms, 36 bands): from 5 s (50 irreducible k-points) to 32 s (1,938 irreducible k-points) on 4 vCPUs (Intel Xeon), summing to 63 s.", "BoltzTraP2, band interpolation and Boltzmann transport (24 atoms, 36 bands, 5,416 irreducible k-points): 2.2 min on 32 vCPUs (AMD EPYC).", "Together these used 21 vCPU-hours."]}}